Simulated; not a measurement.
{"formula": "KPaVO5", "space_group": "C2/c", "property": "band gap", "method": {"name": "HSE06, without phonons or spin–orbit coupling, but for the values that name the coupling", "program": "dft", "known_error": "In our tests on seven magnetic oxides of Ti or V, HSE06's gap was 0.9 to 2.2 eV wider than the measured one."}, "notes": ["The least direct gap is taken within one spin.", "HSE06's band edges were sought on its k-mesh, at points where the ground state's bands lie at or near their edges, and where its own levels pointed to a narrower gap. So a place that symmetry doesn't fix is usually taken from those bands, and is only rough.", "HSE06 can hold up moments and open a false gap in a compound that is really a metal, as many with one d electron or a mixed valence are.", "That is with the moments along c, and is only an estimate, since a magnet's band edges may be other states in the two methods.", "Coordinates of k are in the reciprocal axes of the conventional cell.", "The remaining notes are on the crystal's structure and ground state.", "Few compounds of Pa have been made, so a missing competing phase is likelier than usual.", "r²SCAN can choose the wrong magnetic order, or give one to a crystal that really has none."], "structure": {"cell": {"a": 7.339, "b": 9.846, "c": 8.004, "beta": 114.22}, "sites": [["K", "4e", 0, 0.3338, 0.25], ["Pa", "4a", 0, 0, 0], ["V", "4e", 0, 0.6843, 0.25], ["O", "4e", 0, 0.0704, 0.25], ["O", "8f", 0.0846, 0.2055, 0.6177], ["O", "8f", 0.1858, 0.4291, 0.8971]], "relaxed_in": "r²SCAN", "starting_structure": "a calculated one from the Alexandria database"}, "values": {"band_gap_eV": 2.29, "gap_type": "indirect", "valence_top_at": "near k = (0.39, 0, 0.3)", "conduction_bottom_at": "zone-boundary point k = (0, 1, 0)", "least_direct_gap_eV": 2.46, "least_direct_gap_at": "zone-boundary point k = (0.5, 0.5, −0.5)", "band_gap_with_spin_orbit_eV": 2.3, "sizes_of_the_largest_moments_within_atomic_spheres_μB": {"V": 0.72}}, "ground_state": {"method": "r²SCAN", "program": "dft", "energy_above_hull_meV_per_atom": 69, "band_gap_eV": 0.26, "band_gap_with_spin_orbit_eV": 0.27, "magnetic_order": "ferromagnetic"}, "notes_on_the_results": {"notes": ["Both edges belong to the majority spin.", "The gap with spin–orbit coupling is HSE06's, plus the 0.01 eV that the coupling adds to the gap in r²SCAN on this structure.", "The coupling changes the ground state's gap by at most a third, and on average narrows its direct gaps by under a third of the least one, so the bands are taken not to be inverted by it."]}, "run_times": {"this_property": ["HSE06 single point with band energies, 2 runs (16 atoms, 30 k-points, spin-polarised): 5.7 min (bands at 6 k-points) and 6.1 min (bands at 7 k-points) on 16 vCPUs (Intel Xeon)."]}}